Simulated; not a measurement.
{"material": "amorphous SiO₂/largely crystalline HfO₂ with an oxide layer of 75% V and 25% Dy", "family": "dipole layers between amorphous silica and largely crystalline hafnia", "design": {"dopant": "V", "codopant": "Dy", "share": 25}, "added_cations_1e14_per_cm2": {"Dy": 1.81, "V": 5.44}, "method": "Learned potentials made this structure. NEP89 quenched the two films, and PET-MAD relaxed them, and then, with every mass set to 25 u, melted the middle of the stack at 5000 K, held it at 3200 K for 4.5 ps, cooled it to 1400 K in 9 ps and then to 100 K, and relaxed it. r²SCAN in our DFT code at 500 eV (PAW, Γ point, dipole correction) then relaxed it for up to 12 steps, towards 0.12 eV/Å. Atoms tagged 0 stayed where the potentials put them, and those tagged 2 moved as one body. The undoped stacks' and crystalline oxides' values were calculated beforehand in our DFT code, with the same PAW files. A threshold shift is the vacuum step of a blank, which is the same stack with a layer of HfO₂, less this stack's. The learned potential is poor for open 4f shells, so it melted Y in place of Dy, and only the DFT relaxation tells the two apart. There Dy is trivalent, with its 4f electrons held in the core, so their levels are left out of the gap.", "check_against_measurements": "This method missed its check: for six elements, differences between mean shifts were 0.32 V off, where 0.25 was allowed and predicting no change gives 0.44. That supports a large change's direction, and not its size. The other quantities are unchecked. Measured with Dy alone, in other stacks: about −0.25 V from a 1 nm cap, of which an unknown share reached the interface (Van Elshocht et al., Journal of Vacuum Science and Technology B 27, 209, 2009). No measured shift was compared for V.", "limits": "There is no silicon channel, gate metal or fixed charge, and the layer was put at the interface by hand. The potentials have no explicit long-range electrostatics. PET-MAD's energies favour large dipoles more than r²SCAN's do, so it probably exaggerates differences between layers. The slab's free faces can set its gap. The melt's height is fixed by an assumed volume for each oxide, which the added thickness mostly repeats.", "note": "This is one small glass. Its step scatters from glass to glass by 0.6 to 1.2 V, depending on the layer, so only the mean of many is a prediction. A state's shares are as our DFT code divides it among the atoms, and another division would give other shares.", "caution": "Some of these results are doubtful; see the notes after them.", "zero_of_the_shifts": "The blank only adds HfO₂ to HfO₂, which should shift nothing, yet its vacuum step lies 0.26 ± 0.05 V from that of the stack with no layer, for an unknown cause. So the zero of these shifts is unsure by about that much, and those from the blank were mostly more negative than the measured ones. This layer's mean shift is negative from the blank and positive from the stack with no layer, so the calculation doesn't show which way it moves a threshold.", "threshold_shift_of_all_cells_V": {"mean": -0.246, "standard_error": 0.07, "cells": 124, "mean_from_the_stack_with_no_layer": 0.017}, "r2SCAN": {"vacuum_step_hafnia_less_silica_eV": -0.977, "slab_gap_eV": 1.208, "highest_filled_state_shares": {"O": 0.92, "Si": 0.01, "Hf": 0.04, "Dy": 0.02, "V": 0.02}, "lowest_empty_state_shares": {"O": 0.26, "Si": 0.0, "Hf": 0.03, "Dy": 0.0, "V": 0.72}, "threshold_shift_V": -0.928, "largest_force_left_eV_per_angstrom": 0.524, "dopants": {"Dy": {"effective_coordination_number": 4.51, "oxygen_bond_angstrom": 2.204, "share_of_its_oxygens_on_Si": 0.09, "share_of_its_oxygens_on_Hf": 0.64}, "V": {"effective_coordination_number": 3.98, "oxygen_bond_angstrom": 1.73, "share_of_its_oxygens_on_Si": 0.12, "share_of_its_oxygens_on_Hf": 0.72}}, "Si_O_Si_bridges": 46, "oxygens_on_one_Si": 4, "O_O_bonds": 0}, "structure_from_the_learned_potentials": {"cell_angstrom": [10.5, 10.5, 30.0], "elements": "O O O O O Si O Si O O O O Si O Si O Si O Si O O O O Si O Si Si Si O Si O O O Si O Si Si O Si Si O O Si O O Si O Si O O O O O O O Si Si O O O O Si O O O O O O Si O O Si O Hf O O O O Hf Hf O O Hf O O Hf O O Hf O Hf O O O O O Hf O Hf O O O O O O O Hf O O O Hf Hf Hf O O Hf O Hf Hf O O O Hf Hf Hf O O O O O O Hf Hf Hf O O Hf O O O O O O Hf O O O O Dy O O O O V V O O V V O O V O O O O Dy O V O", "tags": "00010111010101100110000000010110111000000010110111001100010111111011110112222121121122112121222212112222122121122112121222111122211211121111121211111111111111111111111111", "positions_angstrom": [[1.98, 3.914, 8.012], [7.871, 2.614, 8.13], [5.545, 5.747, 6.634], [5.402, 8.316, 10.602], [4.013, 0.08, 6.054], [2.384, 2.18, 11.278], [3.948, 5.484, 10.529], [0.855, 4.592, 11.794], [9.98, 6.447, 5.252], [8.721, 2.523, 12.899], [4.756, 4.007, 8.402], [5.926, 0.871, 10.691], [0.583, 4.335, 8.742], [7.419, 9.557, 9.694], [4.121, 8.761, 11.473], [0.914, 9.46, 8.991], [7.845, 2.907, 6.515], [1.243, 3.032, 12.047], [2.143, 10.339, 9.564], [8.814, 4.104, 5.994], [8.344, 1.584, 5.679], [6.611, 7.559, 8.311], [1.002, 4.284, 5.598], [5.262, 9.753, 6.67], [1.362, 9.98, 6.478], [8.335, 0.04, 6.202], [10.143, 5.045, 6.093], [7.668, 1.342, 13.361], [5.351, 8.254, 6.046], [5.968, 5.016, 13.927], [7.825, 0.976, 14.858], [2.798, 0.661, 8.305], [9.908, 4.871, 12.556], [7.465, 0.286, 10.733], [3.726, 1.788, 12.106], [9.176, 7.733, 5.891], [5.084, 4.227, 6.832], [10.095, 8.07, 7.187], [2.203, 3.553, 6.424], [0.196, 9.522, 7.543], [6.27, 3.27, 6.264], [4.989, 9.603, 8.257], [5.294, 1.981, 11.703], [9.394, 0.018, 7.457], [8.617, 1.275, 10.192], [4.296, 4.019, 9.923], [2.123, 1.965, 6.119], [3.567, 5.864, 12.068], [5.313, 1.994, 17.25], [5.44, 3.373, 10.87], [6.756, 10.362, 6.541], [8.835, 9.25, 5.273], [3.584, 7.446, 12.218], [1.85, 9.023, 17.238], [10.26, 2.956, 8.914], [2.582, 0.539, 6.706], [6.294, 7.138, 6.764], [3.081, 9.334, 10.389], [7.734, 7.048, 6.083], [4.61, 5.097, 13.05], [8.398, 3.834, 10.615], [8.526, 3.971, 12.245], [7.32, 4.766, 13.017], [2.035, 5.463, 12.448], [1.631, 0.91, 10.66], [10.331, 5.324, 7.695], [2.973, 3.113, 10.109], [0.739, 4.99, 10.217], [8.763, 2.69, 9.473], [5.758, 4.64, 17.952], [3.7, 4.014, 6.016], [6.072, 8.784, 9.215], [1.868, 4.825, 21.121], [1.797, 7.35, 23.22], [5.294, 0.667, 24.748], [0.046, 0.981, 22.921], [5.293, 3.474, 24.686], [1.601, 2.314, 21.073], [8.797, 2.1, 23.215], [5.365, 1.151, 19.396], [4.787, 6.969, 17.11], [1.794, 0.668, 24.743], [3.724, 3.758, 20.695], [0.818, 3.276, 18.804], [5.298, 8.728, 24.694], [5.297, 7.352, 23.224], [3.401, 4.045, 16.814], [6.985, 2.155, 19.185], [3.547, 10.016, 24.319], [7.813, 6.338, 16.735], [0.048, 10.018, 24.317], [5.782, 4.014, 15.195], [3.546, 0.982, 22.928], [8.797, 5.915, 24.745], [5.292, 5.914, 24.748], [7.05, 8.76, 22.743], [1.734, 1.393, 19.262], [0.046, 6.234, 22.926], [10.477, 3.816, 20.631], [5.312, 2.316, 21.151], [1.795, 5.914, 24.741], [3.546, 6.235, 22.925], [1.793, 3.475, 24.68], [7.046, 6.235, 22.932], [2.799, 10.291, 20.299], [3.54, 3.504, 22.73], [0.044, 4.764, 24.31], [9.988, 5.286, 17.283], [0.046, 8.755, 22.74], [8.521, 4.717, 19.854], [8.876, 6.356, 18.715], [3.542, 4.764, 24.312], [5.295, 2.1, 23.219], [5.209, 10.053, 20.936], [1.833, 7.65, 20.972], [7.048, 10.018, 24.324], [3.865, 8.115, 19.286], [1.795, 2.099, 23.212], [6.977, 8.869, 20.454], [1.799, 8.726, 24.689], [8.795, 3.476, 24.684], [0.041, 3.506, 22.727], [1.348, 4.467, 17.097], [5.194, 6.402, 19.298], [10.082, 9.102, 20.588], [7.02, 7.262, 19.044], [7.044, 3.509, 22.733], [7.046, 0.985, 22.934], [8.798, 8.727, 24.697], [6.193, 6.517, 14.547], [7.814, 0.078, 12.302], [7.044, 4.765, 24.317], [7.169, 3.457, 20.607], [10.305, 9.484, 17.218], [8.481, 10.129, 20.704], [8.801, 0.668, 24.745], [2.718, 7.487, 16.62], [3.439, 5.377, 19.499], [5.337, 7.511, 21.106], [8.72, 7.578, 21.045], [8.945, 2.546, 21.145], [3.555, 8.758, 22.738], [1.817, 6.353, 18.183], [8.797, 7.354, 23.225], [3.285, 8.513, 14.922], [6.705, 8.654, 16.027], [5.551, 4.802, 20.59], [4.418, 9.788, 12.688], [9.816, 6.236, 15.334], [0.161, 0.495, 15.701], [9.887, 8.159, 15.812], [2.523, 0.798, 14.453], [4.97, 0.05, 15.286], [3.788, 9.026, 20.747], [6.356, 7.101, 16.209], [1.534, 6.064, 15.708], [3.616, 2.307, 19.294], [1.436, 1.51, 15.686], [3.777, 10.036, 14.345], [8.737, 10.491, 17.539], [0.11, 5.818, 19.926], [1.806, 6.216, 19.962], [0.895, 3.187, 15.597], [6.185, 2.023, 13.033], [9.873, 8.108, 18.776], [6.228, 9.974, 18.746], [6.924, 0.324, 16.66], [2.119, 1.397, 17.224], [5.047, 3.641, 16.812], [0.401, 10.453, 19.27]]}, "structure_after_r2SCAN": {"cell_angstrom": [10.5, 10.5, 30.0], "elements": "O O O O O Si O Si O O O O Si O Si O Si O Si O O O O Si O Si Si Si O Si O O O Si O Si Si O Si Si O O Si O O Si O Si O O O O O O O Si Si O O O O Si O O O O O O Si O O Si O Hf O O O O Hf Hf O O Hf O O Hf O O Hf O Hf O O O O O Hf O Hf O O O O O O O Hf O O O Hf Hf Hf O O Hf O Hf Hf O O O Hf Hf Hf O O O O O O Hf Hf Hf O O Hf O O O O O O Hf O O O O Dy O O O O V V O O V V O O V O O O O Dy O V O", "tags": "00010111010101100110000000010110111000000010110111001100010111111011110112222121121122112121222212112222122121122112121222111122211211121111121211111111111111111111111111", "positions_angstrom": [[1.98, 3.914, 8.012], [7.871, 2.614, 8.13], [5.545, 5.747, 6.634], [5.327, 8.186, 10.527], [4.013, 0.08, 6.054], [2.343, 2.153, 11.261], [3.868, 5.464, 10.501], [0.836, 4.564, 11.787], [9.98, 6.447, 5.252], [8.609, 2.574, 12.918], [4.756, 4.007, 8.402], [5.924, 0.894, 10.7], [0.583, 4.335, 8.742], [7.376, 9.533, 9.766], [4.117, 8.75, 11.428], [0.914, 9.46, 8.991], [7.845, 2.907, 6.515], [1.212, 3.009, 12.041], [2.118, 10.378, 9.562], [8.814, 4.104, 5.994], [8.344, 1.584, 5.679], [6.611, 7.559, 8.311], [1.002, 4.284, 5.598], [5.262, 9.753, 6.67], [1.362, 9.98, 6.478], [8.335, 0.04, 6.202], [10.143, 5.045, 6.093], [7.618, 1.347, 13.416], [5.351, 8.254, 6.046], [6.023, 5.209, 13.808], [7.875, 0.977, 14.896], [2.798, 0.661, 8.305], [9.898, 4.839, 12.565], [7.451, 0.292, 10.771], [3.665, 1.689, 12.081], [9.176, 7.733, 5.891], [5.084, 4.227, 6.832], [10.095, 8.07, 7.187], [2.203, 3.553, 6.424], [0.196, 9.522, 7.543], [6.27, 3.27, 6.264], [4.989, 9.603, 8.257], [5.241, 1.945, 11.744], [9.394, 0.018, 7.457], [8.609, 1.256, 10.189], [4.264, 4.001, 9.926], [2.123, 1.965, 6.119], [3.488, 5.928, 12.018], [5.508, 1.887, 16.663], [5.36, 3.368, 10.943], [6.756, 10.362, 6.541], [8.835, 9.25, 5.273], [3.328, 7.511, 12.05], [2.044, 8.533, 17.051], [10.26, 2.956, 8.914], [2.582, 0.539, 6.706], [6.294, 7.138, 6.764], [3.146, 9.519, 10.42], [7.734, 7.048, 6.083], [4.622, 5.366, 13.022], [8.406, 3.833, 10.574], [8.487, 3.99, 12.194], [7.285, 4.871, 12.82], [2.01, 5.416, 12.472], [1.514, 0.945, 10.609], [10.331, 5.324, 7.695], [2.952, 3.075, 10.093], [0.732, 4.984, 10.218], [8.767, 2.668, 9.466], [6.0, 4.276, 17.822], [3.7, 4.014, 6.016], [6.055, 8.767, 9.218], [2.007, 4.364, 20.945], [1.959, 6.859, 23.045], [5.457, 0.176, 24.572], [0.209, 0.489, 22.746], [5.456, 2.983, 24.51], [1.819, 1.848, 20.91], [8.96, 1.609, 23.04], [5.33, 0.493, 19.449], [5.0, 6.616, 16.967], [1.957, 0.176, 24.568], [3.85, 3.282, 20.514], [0.988, 2.836, 18.642], [5.46, 8.236, 24.518], [5.46, 6.86, 23.049], [3.53, 3.832, 16.669], [6.916, 1.599, 18.919], [3.71, 9.524, 24.144], [8.028, 5.96, 16.563], [0.211, 9.526, 24.142], [5.875, 4.131, 14.995], [3.708, 0.49, 22.752], [8.959, 5.424, 24.57], [5.454, 5.422, 24.572], [7.213, 8.268, 22.567], [1.914, 0.94, 19.101], [0.209, 5.742, 22.75], [10.618, 3.372, 20.444], [5.45, 1.806, 20.996], [1.957, 5.422, 24.566], [3.708, 5.743, 22.75], [1.955, 2.983, 24.505], [7.208, 5.744, 22.757], [3.282, 9.898, 19.9], [3.702, 3.012, 22.555], [0.206, 4.272, 24.134], [10.161, 4.875, 17.1], [0.208, 8.263, 22.564], [8.668, 4.199, 19.626], [9.042, 5.894, 18.526], [3.705, 4.273, 24.136], [5.458, 1.608, 23.043], [5.438, 9.49, 20.944], [2.05, 7.247, 20.794], [7.21, 9.526, 24.148], [4.012, 7.58, 19.112], [1.958, 1.608, 23.036], [7.165, 8.38, 20.322], [1.962, 8.234, 24.514], [8.957, 2.984, 24.509], [0.204, 3.014, 22.552], [1.489, 4.023, 16.896], [5.396, 5.875, 19.11], [10.258, 8.574, 20.434], [7.176, 6.804, 18.871], [7.207, 3.017, 22.557], [7.209, 0.494, 22.758], [8.96, 8.235, 24.522], [6.408, 6.645, 14.49], [7.812, 0.105, 12.336], [7.207, 4.274, 24.141], [7.306, 2.904, 20.34], [10.552, 9.098, 17.066], [8.679, 9.63, 20.552], [8.964, 0.177, 24.569], [2.933, 7.016, 16.417], [3.596, 4.919, 19.362], [5.465, 7.019, 20.929], [8.877, 7.058, 20.868], [9.086, 2.064, 20.94], [3.717, 8.266, 22.562], [1.982, 5.923, 18.041], [8.96, 6.862, 23.05], [3.54, 8.116, 14.801], [7.119, 8.448, 16.252], [5.708, 4.277, 20.424], [4.684, 9.623, 12.677], [9.977, 5.907, 15.151], [0.382, -0.038, 15.294], [9.976, 7.828, 15.679], [2.916, 0.473, 14.463], [5.318, -0.454, 15.359], [3.968, 8.456, 20.561], [6.638, 6.932, 16.216], [1.675, 5.665, 15.544], [3.801, 1.879, 19.04], [1.583, 1.035, 15.479], [4.118, 9.668, 14.365], [9.21, 10.425, 17.413], [0.264, 5.388, 19.775], [1.982, 5.776, 19.776], [1.065, 2.717, 15.429], [6.104, 1.946, 13.091], [9.987, 7.691, 18.557], [6.424, 9.518, 18.68], [7.268, 0.216, 16.805], [2.085, 0.812, 17.081], [5.208, 3.49, 16.541], [0.725, 9.895, 19.272]]}, "notes_on_the_results": {"known_limit": "Where our DFT code holds a lanthanide's 4f shell in the core, it uses pslibrary's PAW files with an added f projector. That projector was set by agreement with VASP, so a repeat in VASP isn't wholly independent. "}, "run_times": ["melt and quench of 2 cells with the learned potential PET-MAD, 64 runs (170 atoms): 2,067 to 5,485 s each on 4 vCPUs (AMD EPYC, Intel Xeon).", "r²SCAN relaxation in our DFT code, 127 runs (170 atoms): 118 to 1,572 s each on 16 vCPUs (AMD EPYC, Intel Xeon).", "HSE06 single point in our DFT code, 4 runs (170 atoms): 917 to 1,765 s each on 16 vCPUs (AMD EPYC, Intel Xeon)."]}